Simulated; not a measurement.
{"formula": "Cs2AgBiBr6", "space_group": "Fm-3m", "property": "electric field gradients and quadrupole couplings", "method": {"name": "r²SCAN+rVV10", "program": "dft", "known_error": "In our tests on 74 crystals, 83 quadrupole couplings of various elements lay typically 10% from the measured ones, and within 25% four times in five, though small ones can be far off."}, "notes": ["The gradients are for atoms at rest. Vzz is the tensor's principal value of largest size. A coupling is the size of eQVzz/h, for the isotope's tabulated quadrupole moment Q (Stone, IAEA, INDC(NDS)-0833, 2021).", "Spin–orbit coupling is left out, which can move the gradients at and beside Bi. In our tests it moved some heavy elements' by next to nothing, and Bi's in Bi₂Se₃ by over half.", "The remaining notes are on the crystal's structure and ground state.", "r²SCAN+rVV10 puts Cu's and Ag's filled d levels too high, so such a compound's gap is typically 1 to 2 eV too narrow, and can close.", "With spin–orbit coupling a gap in r²SCAN+rVV10 is usually too narrow, so it needn't be nearer the real one than the gap without."], "structure": {"cell": {"a": 11.236}, "sites": [["Cs", "8c", 0.25, 0.25, 0.25], ["Ag", "4a", 0, 0, 0], ["Bi", "4b", 0.5, 0.5, 0.5], ["Br", "24e", 0.2472, 0, 0]], "relaxed_in": "r²SCAN+rVV10", "starting_structure": "a calculated one from the Materials Project"}, "values": {"sites": {"Cs": {"Vzz_1e21_V_per_m2": 0.0}, "Ag": {"Vzz_1e21_V_per_m2": 0.0}, "Bi": {"Vzz_1e21_V_per_m2": 0.0}, "Br": {"Vzz_1e21_V_per_m2": 27.4, "asymmetry": 0.0, "Vzz_axis": "along ⟨100⟩ (along its bonds to Ag and Bi)", "isotope": "79Br", "quadrupole_coupling_size_MHz": 204, "highest_NQR_line_MHz": 102}}}, "ground_state": {"method": "r²SCAN+rVV10", "program": "dft", "energy_above_hull_meV_per_atom": 0, "magnetic_order": "none"}, "notes_on_the_results": {"notes": ["Among the atoms of Br, Vzz lies along 3 different directions.", "By Löwdin's projections, Br's p orbital along the axis of Vzz holds 1.66 electrons, and the two across it 1.89 each on average. These counts move charge from anions to cations, so they compare only between sites with like neighbours, and to about 0.03 electron. In our tests such counts followed large changes of a gradient, but not always those of about 10%."]}, "run_times": {"this_property": ["r²SCAN+rVV10 single point with electric field gradients (10 atoms, 5×5×5 k-mesh): 11 s on 4 vCPUs (AMD EPYC).", "r²SCAN+rVV10 single point (10 atoms, 5×5×5 k-mesh): 15 s on 4 vCPUs (AMD EPYC).", "Together these used 1.7 vCPU-minutes."]}}